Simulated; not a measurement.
{"formula": "C11H9BrCl2O2", "space_group": "P-1", "property": "spin–orbit splittings at the band edges", "method": {"name": "r²SCAN with spin–orbit coupling", "program": "dft", "known_error": "In our tests on 11 semiconductors with no atom heavier than tellurium, r²SCAN's split-off energies were typically 5% under the measured ones (in Carrier and Wei, arXiv:cond-mat/0403409), while its gaps are usually too narrow, and its spin splittings have had only one test against measurement (Sakano et al., arXiv:1205.3005)."}, "notes": ["The bands, and so the gap, were made self-consistent with spin–orbit coupling, with no atom moved.", "The crystal has an inversion, which with time reversal keeps every level twofold, so no band's spins are split.", "Coordinates of k are in the reciprocal axes of the conventional cell.", "The remaining notes are on the crystal's structure and ground state.", "In a crystal of molecules, the gap in r²SCAN+rVV10 was typically 35 to 45% narrower than by G₀W₀ in our tests."], "structure": {"cell": {"a": 7.583, "b": 8.787, "c": 9.185, "alpha": 77.68, "beta": 87.94, "gamma": 72.97}, "sites": [["C", "2i", 0.0319, 0.2834, 0.1698], ["C", "2i", 0.1006, 0.6583, 0.3477], ["C", "2i", 0.1731, 0.3622, 0.1065], ["C", "2i", 0.1947, 0.5, 0.167], ["C", "2i", 0.2701, 0.0472, 0.9789], ["C", "2i", 0.2775, 0.3282, 0.9882], ["C", "2i", 0.2915, 0.1993, 0.9091], ["C", "2i", 0.3, 0.9198, 0.9059], ["C", "2i", 0.344, 0.2161, 0.7591], ["C", "2i", 0.352, 0.9435, 0.7583], ["C", "2i", 0.3739, 0.0911, 0.6832], ["H", "2i", -0.0134, 0.2234, 0.0929], ["H", "2i", 0.0186, 0.6536, 0.4471], ["H", "2i", 0.0424, 0.7717, 0.2668], ["H", "2i", 0.0851, 0.6336, 0.7891], ["H", "2i", 0.2429, 0.6479, 0.3746], ["H", "2i", 0.241, 0.0244, 0.0965], ["H", "2i", 0.2908, 0.8021, 0.9651], ["H", "2i", 0.3629, 0.4077, 0.9479], ["H", "2i", 0.4126, 0.1097, 0.5678], ["O", "2i", 0.0931, 0.5217, 0.2872], ["O", "2i", 0.2907, 0.5859, 0.1139], ["Br", "2i", 0.1241, 0.1065, 0.3499], ["Cl", "2i", 0.3667, 0.4002, 0.6596], ["Cl", "2i", 0.3955, 0.7839, 0.6667]], "relaxed_in": "r²SCAN+rVV10", "starting_structure": "a measured one from the Crystallography Open Database"}, "values": {"r²SCAN_gap_without_the_coupling_eV": 2.8, "r²SCAN_gap_with_the_coupling_eV": 2.79, "valence_top_at": "near k = (0.5, 0.13, 0.21)", "conduction_bottom_at": "near k = (0.15, 0.15, 0.29)", "valence_spin_splitting_meV": 0, "valence_spin_splitting_coefficient_α_eV_Å": 0, "conduction_spin_splitting_meV": 0, "conduction_spin_splitting_coefficient_α_eV_Å": 0}, "ground_state": {"method": "r²SCAN+rVV10", "program": "dft", "energy_above_hull_meV_per_atom": 238, "magnetic_order": "none"}, "notes_on_the_results": {"notes": ["Without the coupling, neither edge is a threefold level that lies clear of the other bands, so no split-off energy is given.", "The remaining notes are on the crystal's structure and ground state.", "Its volume ends 7% smaller than in the measured structure from which it began. The calculation leaves out thermal and zero-point expansion."]}, "run_times": {"this_property": ["r²SCAN single point, 2 runs (50 atoms): 7 s (18 k-points) and 17 s (75 k-points) on 16 vCPUs (AMD EPYC).", "r²SCAN single point with band energies, 2 runs (50 atoms, 18 k-points): 14 s (bands at 54 k-points) and 22 s (bands at 62 k-points) on 16 vCPUs (AMD EPYC).", "r²SCAN+SOC single point with band energies (50 atoms, 18 k-points, with a search for the band edges over many further k-points): 25 s on 16 vCPUs (AMD EPYC).", "Together these used 23 vCPU-minutes."]}}